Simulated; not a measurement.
{"film": "Mo", "face": "Mo(110)", "precursor": "Mo(PF3)6", "co_reactants": ["H2O2"], "about": "A calculated cycle of thermal atomic layer deposition (ALD), in growth on one face of the film itself, so it says nothing of nucleation on another material. Its values are calculated, and use a measurement only where they say so. The precursor and the process may never have been tried, and volatility wasn't calculated. * marks an adsorbed species, (g) a gas and (s) a solid. Formulas show which atoms are joined, and no multiple bonds.", "caveat": "In rev-vdW-DF2's tests of this slab with Cl, CO and an adatom, a finer k-mesh than the energies' moved an energy of adsorption by up to 0.03 eV (1.5%), a wider cell (where the site was the same) by 0.02 eV (0.8%), and more held layers by 0.02 eV (0.9%), where the percentages are of those energies' mean size.", "series": ["Thermal ALD on Mo(110) with H2O2, in which the metal's precursor changes", "Thermal ALD on Mo(110) from Mo(PF3)6, in which the co-reactant changes", "Thermal ALD from Mo(PF3)6 and H2O2, in which the film or its face changes"], "conditions": "Mo(PF3)6 at 10 Pa for 2 s, then H2O2 at 100 Pa for 10 s, each followed by 5 s in vacuum.", "method": {"slab": "The slab was cut from the crystal at rev-vdW-DF2's lattice (a = 3.149 Å), and is 6.7 Å thick, with its lowest 50% of atoms held.", "dft": "Plane-wave PAW DFT in our DFT code. Each adsorbed fragment and each step was calculated alone on a slab about 11 to 14 Å wide. Learned potentials proposed poses and paths, and rev-vdW-DF2 gave the structures and the adsorbates' harmonic vibrations. r²SCAN+rVV10, optB88-vdW and RPBE are single points on those. optB88-vdW is close kin to rev-vdW-DF2, so their agreement shows little. RPBE has no dispersion, and can leave a molecule unbound on those structures, which acts as a false barrier to its landing, so its kinetics means little for bulky precursors.", "network": "The steps were listed by rule: the loss of each ligand, the scissions of small fragments, chosen transfers of H and of ligands, and the ways to volatile products. A step outside that list may be faster. A metal complex or silane that any of our cycles doses is taken only in the pose in which it lands, even where a step makes it on the face. Some have a form that is lower by 0.2 to about 2 eV, so such a step can be far too slow.", "rates": "Harmonic transition-state theory, on the adsorbates' own modes less a saddle's lowest, with those under 50 cm⁻¹ raised to that, and ideal gases with their full entropy. There's no tunnelling, and equivalent paths count once. Diffusion and a molecule's landing in its adsorbed state are assumed to have no barrier. An atom joins or leaves a solid, with no barrier, as a bare adatom. On a flat face a lone one usually lies well above the solid, so the last ligand may leave more easily at a real step or island. A metal atom can also do so with one of the face's O, as at a kink, and in a further run with one halogen. Either can give etching, which may or may not be real. Where DFT's layers of a compound film's own elements, or of Al or Zn, gather into islands, atoms also pass straight between those and the solids, which can speed etching as well as growth, though a step's values are a lone adatom's. Other atoms first have to leave theirs.", "simulation": "Our own mean-field rate equations, with 15 sites a nm² and nothing fitted to measurements, ran from the clean face for up to 100 cycles. Residues can go on building up for thousands, so even a growth that isn't marked as still changing may later fall, or stop. By-products never return, one with a metal, Si or B but no C or H leaves no faster than its vapour pressure in that functional allows (where it isn't also a reactant, and the calculated solids and 100 Pa of O2 can make it up; RPBE's is often many powers of ten above the others', and can give false etching), and the face keeps its structure. In a cycle, residues stay on top and block the face, and a solid that their chemical potentials favour is only noted. The precursor was also run by itself, on the steps that all its cycles on this face share, and once more with its metal's carbides, nitrides, oxides and phosphides free to grow and one atomic layer of the film within reach. Any carbon of its own can also become graphite, with no barrier, in a third such run, and in no other. In those three its own O, and its N except on a nitride, are crowded as its other fragments are. No other solid has a surface of its own, so the model can miss the growth of an oxide that ends a real window. The cycles ended sooner only where they repeated exactly, or were very slow to integrate. Any others are marked as still changing if their deposit varied by over 5% plus 0.005 atoms a nm² in the last 30, unless they swing. A swing's mean can depend on the time steps. Bare foreign adatoms that are under 1e-20 a site name no solid, unless the face also holds islands of them, or bare carbon chains.", "crowding": "A fragment's binding weakens as in DFT's layers of it, or of one with the same two or more atoms other than H, and steeply beyond the densest, which a small cell can make too sharp for a large ligand. Any other, and NH3, is raised by the layer's spreading pressure times its van der Waals footprint, and if it's volatile by at most its binding. Any attraction in DFT's layers is left out, unless single atoms gather into islands. A gas with a calculated vapour pressure counts as volatile above 1e-4 Pa, a sharp switch that can itself start or stop the growth. Only this cycle's own layers lend their curves, so another cycle on this face may crowd the same fragment differently. A molecule that may lie on top of the layer takes almost no room, so one that evaporates slowly can pile up past a layer. A metal complex's saddle is raised as its reactants are, and any other by the mean of its two sides. There are no hydrogen bonds between unlike species, so NH3 and H2O are hindered too much. In 5678 of our rev-vdW-DF2 calculations of a fragment or a saddle in a layer of another, made after this rule was chosen, the mean rise was 0.52 eV, and 0.80 eV by this rule, whose mean error was 0.50 eV (77% of the rises' mean size). 40% of those layers were of O, CO, Cl or F, and 75% on pure metals. A full layer can jam, since a step's products need their whole size in it, which can give a false lack of growth. Growth can be very sensitive to those sizes: making one residue 7% smaller cut one cycle's a hundredfold, and giving fragments that differ only in H their own sizes, in place of one, moved some onsets by over 200 K, in several functionals alike. The model also assumes that H crowds only H, that bare metal atoms crowd only each other, that a co-reactant's own O, N, halogen, Si, B, Al or Zn species crowd only each other (but for O beside a halide or oxide precursor), and that all the rest crowd each other. In DFT's layers those groups do crowd each other. The assumption stands in for a real layer's defects and for reactions on top of it, so the groups' amounts can add up to more than a real face holds. One further run has a single group."}, "checks_against_measurements": ["This model missed our pass mark against published processes (70% of each outcome right, and temperatures within 50 K, better than guessing their median and 75% in order). So did an earlier version, whose cases guided its changes. It ran at its own doses, on flat faces, and is fitted to no case, but wasn't built blind to any. Growth counted, self-limited or not, at any temperature that the paper tried, unless one foreign solid stayed favoured. The figures are rev-vdW-DF2's. Its new cases are too few for a pass. Of 6 processes that grew the metal, it grew it in 3, but all of those are just old cases with one more dose. In 6 that grew an oxide or a nitride, it grew no metal, but nothing else either. For 7 precursors, its temperatures of decomposition were a mean 219 K from the published ones (42% of the absolute temperature; +162 K with its sign), or 120 K (23%; +40 K) if their carbon can become graphite, against 85 K for guessing their median. Many of the published ones are only upper bounds, and one is disputed. On the old cases, which are no test of the changes, it grew the metal in 19 of the 24 that did (RPBE in 4, and rev-vdW-DF2 in 2 if every adsorbate crowds every other), and wrongly in 3 of the 11 that didn't. It was off by 78 K (16%; +58 K) in 18 lowest reported temperatures of growth, against 47 K for guessing, and by 267 K (50%; +255 K) in 8 of decomposition, or 126 K (24%; +37 K) with graphite, against 86 K. Temperatures outside 50 to 650 °C count as those ends, and without graphite 9 of the 15 precursors didn't decompose below 650 °C. Most of the processes that grew the metal burn the ligands of Ru, Rh or Ir, and none confirms the model's growth from a chloride, or of a silicide or an aluminide.", "Against the tabulated enthalpies of 26 whole reactions of 12 precursors (halides, carbonyls and RuO₄), for each molecule of precursor, the mean absolute error was 1.57 eV (47% of the mean size) in rev-vdW-DF2, 1.59 (47%) in r²SCAN+rVV10, 1.94 (57%) in optB88-vdW and 1.76 (52%) in RPBE. Every one was too far uphill in every method, so the methods' spread doesn't show this error. VASP repeated three of them in all but RPBE, and was a further 0.05 to 0.36 eV uphill (2% to 13% of the error). In rev-vdW-DF2, 93 differences between them of over 0.3 eV (5.1 on average) were 15% off, and 95% had the right sign. So rev-vdW-DF2 missed our pass mark (0.5 eV and 15%). For 3 that burn two precursors' ligands, the mean absolute error was 5.53 eV (8.9% of the mean size) in rev-vdW-DF2, 4.46 (7.1%) in r²SCAN+rVV10, 5.67 (9.1%) in optB88-vdW and 4.88 (7.8%) in RPBE. So rev-vdW-DF2 missed our pass mark (the same).", "Against 15 barriers of small molecules on Ru, Rh, Ir and NiAl, derived from measurements (three are those of functionals that match molecular beams, one of them RPBE), the mean absolute error was 0.41 eV (46% of the mean size) in rev-vdW-DF2, 0.50 (55%) in r²SCAN+rVV10, 0.35 (39%) in optB88-vdW and 0.16 (18%) in RPBE. On average rev-vdW-DF2 put the 7 from the gas 0.56 eV (77%) too low, the 5 splittings on the surface 0.29 eV (31%) too low and the 3 recombinations 0.28 eV (22%) too high. In rev-vdW-DF2, 29 differences between them of over 0.2 eV (0.87 on average) were 58% off, and 86% had the right sign. So rev-vdW-DF2 missed our pass mark (0.2 eV and 25%, with differences under 50% off and 85% right in sign). RPBE met it. Trends between faces are barely tested. No measured case had a halogen, a precursor or a large ligand, or was on Mo or a silicide.", "Against 9 binding energies of H, O and small molecules on Ru, Rh and Ir, derived from measurements, the mean absolute error was 0.33 eV (29% of the mean size) in rev-vdW-DF2, 0.49 (43%) in r²SCAN+rVV10, 0.33 (29%) in optB88-vdW and 0.29 (25%) in RPBE. In rev-vdW-DF2, all of them were too strong. RPBE's error is mostly that of NH₃ and two alkanes, which it binds too weakly or not at all. In rev-vdW-DF2, 7 differences between them of over 0.2 eV (0.61 on average) were 25% off, and 100% had the right sign. So rev-vdW-DF2 missed our pass mark (0.2 eV and 25%, with differences under 50% off and 85% right in sign). Trends between faces are barely tested. No measured case had a halogen, a precursor or a large ligand, or was on Mo or a compound."], "this_network": {"fragments": 45, "steps": {"with a saddle": 42, "with no saddle on their lowest proposed path": 4, "with an estimated top": 6, "dropped, since a fragment of theirs falls apart by itself": 4}, "layers": 6}, "how_steps_are_given": "Each functional's list is the reaction energy and the barrier (electronic, in eV), and log10 of the rate constant per second at 200, 300 and 400 °C. All are for the bare face, and count from reactants that lie apart, so crowding changes them. A rate is the constant times each reactant's coverage, and a landing's is for one site at its dose's pressure. The bonds and the prefactor are rev-vdW-DF2's, and the prefactor goes with the electronic barrier at 300 °C. The lists of fastest steps rank only scissions, chosen transfers and desorption, and not additions or most other reverse steps, which may be faster.", "cycle": {"simulation": "rev-vdW-DF2's at 400 °C", "outcome": "no growth of Mo, with solid MoO2 favoured", "route": "A closed route for one unit of film, which doesn't run at any useful rate. It's pieced together from the commonest steps in any of that simulation's cycles, with a preference for taking up a co-reactant and for ordinary by-products.", "net": {"reaction": "Mo(PF3)6(g) + 6 H2O2(g) → Mo(s) + 6 POF3(g) + 6 H2O(g)", "electronic energy, and free energy at 200, 300 and 400 °C with each gas at 1 bar, in eV": {"rev-vdW-DF2": [-19.65, -23.19, -23.87, -24.53], "r²SCAN+rVV10": [-21.28, -24.81, -25.49, -26.15], "optB88-vdW": [-19.48, -23.02, -23.7, -24.36], "RPBE": [-20.37, -23.91, -24.59, -25.25]}, "agreement": "The functionals agree on the sign at 300 °C, where they differ by up to 1.79 eV, or 7% of its mean size.", "by_other_methods": {"about": "Enthalpy at 298 K, partly from measurement. The gases and the solid's free atoms are in each method, in Gaussians, with rev-vdW-DF2's vibrations. The atoms condense by their elements' measured enthalpies of sublimation (CRC Handbook, 2000), and a compound forms from its elements in rev-vdW-DF2. It has no spin–orbit coupling, whose lowering of a heavy atom would put deposition further downhill. No rate or simulation uses it. Against the tabulated enthalpies of 12 reductions of gaseous halides and oxides by H₂, the mean absolute error was 0.46 eV (20% of the mean size) in ωB97M-V, 0.55 (23%) in ωB97M(2) and 0.35 (15%) in CCSD(T). So ωB97M-V missed our pass mark (0.5 eV and 15%). On the 26 reactions by which the slabs' methods were checked, the mean absolute error was 0.72 eV (21% of the mean size) in ωB97M-V, 0.85 (25%) in ωB97M(2) and 0.32 (9.4%) in CCSD(T). On the 3 that burn ligands, the mean absolute error was 1.68 eV (2.7% of the mean size) in ωB97M-V, 1.68 (2.7%) in ωB97M(2) and 0.32 (2.1%) in CCSD(T) (on the 1 that gave a value). No scored case had Rh or Ir.", "enthalpy_at_25_°C_eV": {"ωB97M-V": -21.7, "ωB97M(2)": -21.61}}}, "doses": [{"dose": "Mo(PF3)6", "sum": "Mo(PF3)6(g) + 6 O* → Mo(s) + 6 POF3(g)", "steps": [{"step": "Mo(PF3)6(g) → Mo(PF3)6*", "rev-vdW-DF2": [-0.44, 0.0, 2.8, 2.2, 1.9], "r²SCAN+rVV10": [-0.66, 0.0, 3.5, 3.5, 3.4], "optB88-vdW": [-0.65, 0.0, 3.5, 3.5, 3.4], "RPBE": [0.37, 0.37, -5.9, -5.0, -4.3]}, {"step": "Mo(PF3)6* → Mo(PF2)2(PF3)3* + PF3* + 2 F*", "note": "Its top isn't a converged saddle, but is held where a learned potential's was. In DFT further bonds parted beyond its top. No minimum was found for Mo(PF3)5*, whose pieces stand for it.", "rev-vdW-DF2": [-5.94, 1.02, 1.8, 3.6, 4.9], "r²SCAN+rVV10": [-6.55, 0.93, 2.8, 4.5, 5.6], "optB88-vdW": [-5.74, 0.95, 2.6, 4.3, 5.5], "RPBE": [-3.62, 2.18, -10.5, -6.5, -3.7], "log10_prefactor": 12.6}, {"step": "Mo(PF2)2(PF3)3* → Mo(PF2)(PF3)3* + PF2*", "rev-vdW-DF2": [-0.1, 0.36, 9.4, 10.0, 10.5], "r²SCAN+rVV10": [-0.05, 0.4, 9.0, 9.7, 10.2], "optB88-vdW": [-0.09, 0.37, 9.3, 9.9, 10.4], "RPBE": [-0.48, 0.39, 9.0, 9.8, 10.3], "bonds_at_the_saddle": "Mo–P 2.88 Å", "log10_prefactor": 13.2}, {"step": "Mo(PF2)(PF3)3* → Mo(PF2)(PF3)2* + PF3*", "note": "Its lowest proposed path had no saddle. Any further barrier is the height of a pose on that path over the lowest one.", "rev-vdW-DF2": [-0.24, 11.3, 11.7, 12.0], "r²SCAN+rVV10": [-0.22, 0.28, 10.7, 11.3, 11.6], "optB88-vdW": [-0.21, 0.24, 11.2, 11.7, 12.0], "RPBE": [-0.33, 0.22, 11.5, 11.9, 12.1], "log10_prefactor": 13.8}, {"step": "Mo(PF2)(PF3)2* → Mo(PF2)(PF3)* + PF3*", "note": "In DFT further bonds parted beyond its top.", "rev-vdW-DF2": [-0.74, 8.5, 9.2, 9.7], "r²SCAN+rVV10": [-0.88, 0.39, 8.4, 9.1, 9.6], "optB88-vdW": [-0.68, 8.5, 9.2, 9.7], "RPBE": [-0.68, 0.54, 6.8, 7.8, 8.5], "bonds_at_the_saddle": "Mo–F 2.53 Å", "log10_prefactor": 12.5}, {"step": "Mo(PF2)(PF3)* → Mo(PF3)* + PF2*", "rev-vdW-DF2": [0.04, 10.4, 10.8, 11.2], "r²SCAN+rVV10": [0.06, 0.34, 9.5, 10.2, 10.6], "optB88-vdW": [0.03, 0.25, 10.5, 10.9, 11.2], "RPBE": [-0.08, 10.6, 11.1, 11.4], "bonds_at_the_saddle": "Mo–P 2.75 Å", "log10_prefactor": 13.1}, {"step": "Mo(PF3)* → Mo* + PF3*", "note": "Its lowest proposed path had no saddle. Any further barrier is the height of a pose on that path over the lowest one.", "rev-vdW-DF2": [9.9, 10.3, 10.6], "r²SCAN+rVV10": [0.32, 0.33, 9.0, 9.6, 10.0], "optB88-vdW": [0.24, 0.24, 10.2, 10.6, 10.9], "RPBE": [0.25, 0.25, 10.6, 11.1, 11.3], "log10_prefactor": 12.6}, {"step": "PF2* + F* → PF3*", "times": "2", "rev-vdW-DF2": [1.04, 1.3, -1.2, 1.2, 2.9], "r²SCAN+rVV10": [1.12, 1.43, -2.6, 0.1, 1.9], "optB88-vdW": [1.04, 1.31, -1.3, 1.1, 2.9], "RPBE": [0.94, 1.26, -0.8, 1.6, 3.2], "bonds_at_the_saddle": "F–P 2.09 Å", "log10_prefactor": 12.7}, {"step": "PF3* + O* → POF3*", "times": "6", "rev-vdW-DF2": [1.27, 1.32, -1.8, 0.7, 2.4], "r²SCAN+rVV10": [1.25, 1.32, -1.8, 0.7, 2.4], "optB88-vdW": [1.28, 1.33, -1.9, 0.6, 2.3], "RPBE": [1.4, 1.41, -2.8, -0.2, 1.7], "bonds_at_the_saddle": "O–P 1.81 Å", "log10_prefactor": 12.2}, {"step": "POF3* → POF3(g)", "times": "6", "rev-vdW-DF2": [1.75, 1.75, -1.9, 1.3, 3.4], "r²SCAN+rVV10": [1.9, 1.9, -3.4, 0.0, 2.4], "optB88-vdW": [1.79, 1.79, -2.2, 1.0, 3.2], "RPBE": [0.71, 0.71, 9.2, 10.4, 11.2], "log10_prefactor": 16.7}, {"step": "Mo* → Mo(s)", "reaction_energy_eV": {"rev-vdW-DF2": -1.12, "r²SCAN+rVV10": -1.18, "optB88-vdW": -1.03, "RPBE": -0.99}}]}, {"dose": "H2O2", "sum": "6 H2O2(g) → 6 H2O(g) + 6 O*", "steps": [{"step": "H2O2(g) → 2 OH*", "times": "6", "note": "No minimum was found for H2O2*, whose pieces stand for it.", "rev-vdW-DF2": [-6.26, 0.0, 5.1, 5.1, 5.1], "r²SCAN+rVV10": [-6.75, 0.0, 5.1, 5.1, 5.1], "optB88-vdW": [-6.33, 0.0, 5.1, 5.1, 5.1], "RPBE": [-5.25, 0.0, 5.1, 5.1, 5.1]}, {"step": "OH* → H* + O*", "times": "6", "rev-vdW-DF2": [-1.12, 0.65, 8.0, 8.9, 9.6], "r²SCAN+rVV10": [-1.17, 0.69, 7.6, 8.6, 9.3], "optB88-vdW": [-1.12, 0.7, 7.4, 8.5, 9.2], "RPBE": [-1.11, 0.64, 8.1, 9.0, 9.7], "bonds_at_the_saddle": "O–H 1.16 Å", "log10_prefactor": 14.6}, {"step": "OH* + H* → H2O*", "times": "6", "rev-vdW-DF2": [1.43, 1.81, -5.2, -1.9, 0.5], "r²SCAN+rVV10": [1.58, 1.95, -6.7, -3.1, -0.6], "optB88-vdW": [1.45, 1.86, -5.7, -2.3, 0.1], "RPBE": [1.17, 1.71, -4.2, -1.0, 1.2], "bonds_at_the_saddle": "O–H 1.19 Å", "log10_prefactor": 14.0}, {"step": "H2O* → H2O(g)", "times": "6", "rev-vdW-DF2": [0.68, 0.68, 8.4, 9.4, 10.2], "r²SCAN+rVV10": [0.79, 0.79, 7.2, 8.5, 9.3], "optB88-vdW": [0.69, 0.69, 8.3, 9.4, 10.1], "RPBE": [0.29, 0.29, 12.5, 12.9, 13.1], "log10_prefactor": 15.4}]}]}, "competing_reactions": {"fastest_steps_of_each_reactant_and_ligand": {"Mo(PF3)6*": [{"step": "Mo(PF3)6* → Mo(PF3)6(g)", "rev-vdW-DF2": [0.44, 0.44, 13.0, 13.1, 13.1], "r²SCAN+rVV10": [0.66, 0.66, 11.4, 12.4, 13.1], "optB88-vdW": [0.65, 0.65, 11.5, 12.5, 13.1], "RPBE": [-0.37, 0.0, 13.0, 13.1, 13.1], "log10_prefactor": 17.0}, {"step": "Mo(PF3)6* → Mo(PF2)2(PF3)3* + PF3* + 2 F*", "values": "as above"}], "PF3*": [{"step": "PF3* → PF2* + F*", "rev-vdW-DF2": [-1.04, 0.27, 10.2, 10.7, 11.0], "r²SCAN+rVV10": [-1.12, 0.31, 9.7, 10.3, 10.7], "optB88-vdW": [-1.04, 0.27, 10.1, 10.6, 11.0], "RPBE": [-0.94, 0.32, 9.6, 10.2, 10.6], "bonds_at_the_saddle": "F–P 2.09 Å", "log10_prefactor": 13.0}, {"step": "PF3* → PF3(g)", "rev-vdW-DF2": [1.54, 1.54, 0.8, 3.5, 5.3], "r²SCAN+rVV10": [1.88, 1.88, -2.8, 0.5, 2.8], "optB88-vdW": [1.53, 1.53, 0.9, 3.6, 5.4], "RPBE": [0.92, 0.92, 7.5, 9.0, 10.0], "log10_prefactor": 17.1}]}, "the_precursor_alone": {"about": "One dose and purge of the precursor on the clean face at 400 °C, in rev-vdW-DF2's simulation.", "gases_given_off_less_taken_up_per_nm2": {}, "left_on_each_nm2": {}}, "by_thermodynamics": {"about": "Each reactant's most favourable overall reaction by itself or with the film, whatever its rate, among the calculated solids and this network's gases, by rev-vdW-DF2's free energy at 300 °C.", "Mo(PF3)6": {"reaction": "103/5 Mo(s) + Mo(PF3)6(g) → 6 Mo3P(s) + 18/5 MoF5(s)", "electronic energy, and free energy at 200, 300 and 400 °C with each gas at 1 bar, in eV": {"rev-vdW-DF2": [-4.16, -3.54, -3.38, -3.25], "r²SCAN+rVV10": [-4.66, -4.03, -3.88, -3.74], "optB88-vdW": [-4.53, -3.91, -3.76, -3.62], "RPBE": [-2.52, -1.89, -1.74, -1.6]}, "agreement": "The functionals agree on the sign at 300 °C, where they differ by up to 2.14 eV, or 67% of its mean size."}, "H2O2": {"reaction": "Mo(s) + H2O2(g) → MoO2(s) + H2(g)", "electronic energy, and free energy at 200, 300 and 400 °C with each gas at 1 bar, in eV": {"rev-vdW-DF2": [-4.86, -4.71, -4.64, -4.57], "r²SCAN+rVV10": [-5.14, -4.99, -4.92, -4.85], "optB88-vdW": [-5.19, -5.03, -4.96, -4.9], "RPBE": [-3.96, -3.8, -3.73, -3.66]}, "agreement": "The functionals agree on the sign at 300 °C, where they differ by up to 1.23 eV, or 27% of its mean size."}}, "decomposition_in_the_gas": {"method": "Single points in Gaussian bases in our DFT code, on PBE0-D3(BJ) structures, for the single steps that a search with the learned potential OrbMol-v2 found likeliest. Saddles have transition-state theory's rates, and bonds that break without one a ceiling, from rejoining at every collision. The rates are for 10 Pa of the vapour in 100 Pa of N2, and are forward ones alone, so less is lost where the products rejoin. Surfaces, chains and routes of several steps aren't counted, and can be far faster. Against 5 measured rates of silanes' and aluminium alkyls' eliminations at high pressure, the rates were off by a mean factor of 18.1 in ωB97M-V, 19.8 in PBE0-D3(BJ) and 86.0 in r²SCAN-D4. As free-energy barriers, in ωB97M-V, 8 differences between them of over 0.2 eV (0.68 on average) were 29% off, and 100% had the right sign. So ωB97M-V missed our pass mark (tenfold, with differences under 50% off and 85% right in sign). No transition metal's rate was checked, nor the slowing at low pressure. These rates aren't in the simulation.", "Mo(PF3)6": {"fastest_at_400_°C": "Mo(PF3)6 → Mo(PF3)5 + PF3", "log10 of a ceiling on the calculated channels' forward rate per second at 200, 300 and 400 °C": {"ωB97M-V": [0.9, 4.5, 6.5], "PBE0-D3(BJ)": [0.1, 3.7, 6.2], "r²SCAN-D4": [0.7, 4.3, 6.5], "ωB97M(2)": [-0.1, 3.6, 6.1]}}, "H2O2": {"fastest_at_400_°C": "H2O2 → 2 OH", "doubts": ["The total lacks H2O2 → H2 + O2, which has no rate but may be faster."], "log10 of a ceiling on the calculated channels' forward rate per second at 200, 300 and 400 °C": {"ωB97M-V": [-11.9, -8.1, -5.5], "PBE0-D3(BJ)": [-11.1, -7.5, -4.9], "r²SCAN-D4": [-10.5, -7.0, -4.5], "ωB97M(2)": [-12.1, -8.3, -5.6], "CCSD(T)": [-11.5, -7.8, -5.2]}}}}, "simulated_growth": {"about": "Simulated every 25 °C. Growth is the metal's atoms a nm² in the last cycle, and counts from 0.15. It's unlimited, as in chemical vapour deposition, if it's over 30 or if a dose of the precursor by itself still deposits over a quarter as much after 200 to 1,900 s of it, on the shared steps, which lack any traps or routes that this cycle's add. That deposit may then still be changing, by tenfold or more. What one reactant deposits otherwise is named at about that share, and etching is a net loss of the metal. Such rates assume an endless supply of gas. Self-limited growth needn't be saturated, since the cycle may clear the residues that stop a reactant by itself. A window is where growth is self-limited, the metal's share of the deposit is within 9 at.% of the film's, the precursor doesn't go on depositing with its residues, and no foreign solid is named. One is named only if it's favoured at the end of every dose (in unlimited growth, of the precursor's), among the elements and the incomplete set of compounds, nearly all binary, that were calculated. The face also has to hold over one atom a nm² of each of its foreign elements, even if only in whole ligands, so a solid may be favoured within a window too. Of several, the one that gains most for each of its atoms is named, though another may be more stable. All four functionals put every checked deposition from a halide, a carbonyl or RuO4 too far uphill, by about half of its enthalpy's mean size, so a lack of growth, or etching, may be false even where they agree.", "doubt": "Near or below the simulated amounts of O*, DFT's layers rebuild the face or react, so their saturation is unsure, and a real face may go on reacting.", "rev-vdW-DF2": {"outcomes": {"50 to 650 °C": "no growth of Mo, with solid MoO2 favoured"}, "°C": [100, 150, 200, 250, 300, 350, 400], "Mo in a cycle": [0, 0, 0, 0, 0, 0, 0], "Mo from the precursor alone": [0, 0, 0, 0, 0, 0, 0], "at_400_°C_where_the_cycles_give_no_growth": {"left_on_each_nm2": {"O*": 15}, "most_limiting_step": "Mo(PF3)6* → Mo(PF2)2(PF3)3* + PF3* + 2 F*, in the dose and purge of Mo(PF3)6. Its barrier on the bare face is 1.02 eV. Made ten times faster both ways, it raises the growth a few cycles later from 1.2e-05 to 0.00012, the most of 36 tried that pile up no residue. Over the last 20 of 200 more cycles the mean growth is 0.0001 with that haste, and 1.2e-05 without."}}, "r²SCAN+rVV10": {"outcomes": {"50 to 650 °C": "no growth of Mo, with solid MoO2 favoured"}, "°C": [100, 150, 200, 250, 300, 350, 400], "Mo in a cycle": [0, 0, 0, 0, 0, 0, 0], "Mo from the precursor alone": [0, 0, 0, 0, 0, 0, 0], "at_400_°C_where_the_cycles_give_no_growth": {"left_on_each_nm2": {"O*": 15, "PO*": 0.83, "F*": 0.07}, "most_limiting_step": "The face is still slowly filling with P, of which the doses remove less than they bring."}}, "optB88-vdW": {"outcomes": {"50 to 650 °C": "no growth of Mo, with solid MoO2 favoured"}, "°C": [100, 150, 200, 250, 300, 350, 400], "Mo in a cycle": [0, 0, 0, 0, 0, 0, 0], "Mo from the precursor alone": [0, 0, 0, 0, 0, 0, 0], "at_400_°C_where_the_cycles_give_no_growth": {"left_on_each_nm2": {"O*": 16, "PO*": 0.62}, "most_limiting_step": "The face is still slowly filling with P, of which the doses remove less than they bring."}}, "RPBE": {"outcomes": {"50 to 650 °C": "no growth of Mo, with solid Mo4O11 favoured"}, "°C": [100, 150, 200, 250, 300, 350, 400], "Mo in a cycle": [0, 0, 0, 0, 0, 0, 0], "Mo from the precursor alone": [0, 0, 0, 0, 0, 0, 0], "at_400_°C_where_the_cycles_give_no_growth": {"left_on_each_nm2": {"O*": 14}}}, "rev-vdW-DF2, if every adsorbate crowds every other": {"50 to 650 °C": "no growth of Mo, with solid MoO2 favoured"}, "rev-vdW-DF2, if a metal atom can join or leave the film with one halogen, as at a kink": {"50 to 650 °C": "no growth of Mo, with solid MoO2 favoured"}}, "one_simulated_cycle": {"about": "Cycle 100 of rev-vdW-DF2's simulation at 400 °C, on each nm². Only the largest amounts are given.", "doses": [{"dose": "Mo(PF3)6", "gases_given_off_less_taken_up": {"O2(g)": 0.025}, "left_after_its_purge": {"O*": 15}}, {"dose": "H2O2", "gases_given_off_less_taken_up": {"H2O2(g)": -380, "O2(g)": 360, "H2(g)": 330, "H2O(g)": 55}, "left_after_its_purge": {"O*": 15}}]}, "simulated_window_up_to_400_°C": {"rev-vdW-DF2": "none", "r²SCAN+rVV10": "none", "optB88-vdW": "none", "RPBE": "none", "agreement": "No functional has one.", "rev-vdW-DF2, if every adsorbate crowds every other": "none", "rev-vdW-DF2, if a metal atom can join or leave the film with one halogen, as at a kink": "none"}}